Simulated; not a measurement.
{"formula": "Rb2Li14Pb3O14", "space_group": "Immm", "property": "point defect", "of": {"defect": "Ba on Rb's site"}, "method": {"name": "HSE06 supercell at one k-point, with the atoms held where r²SCAN left them after a search in PBEsol, and corrected for its size", "program": "VASP 6.6.1, with our DFT code for the band gap and the permittivities, and pydefect 0.10.1 for the correction"}, "notes": ["Charges from +1 to −1 were calculated, in a supercell of 132 atoms whose images lie 10.8 Å apart. There, at one mean-value k-point, away from Γ, VASP relaxed ten defect structures with PBEsol, and then, with r²SCAN, the best at each charge that the defect held. A relaxation stops, often at its first step in the second functional, once it is predicted to gain under 4 meV more in the first or 8 meV in the second, and that gain is counted. One that runs out of steps may have up to 50 meV left. The size correction (after Kumagai and Oba) uses a static permittivity of 8.5 to 14.4 by axis.", "Only the nearest neighbours are listed, so longer bonds may be left out.", "In such a compound of Pb, HSE06's gap may be too wide as well as too narrow, and the levels' depths err with it.", "The remaining notes are on the crystal's structure and ground state.", "The gap in r²SCAN is typically 20 to 30% too narrow, by our tests."], "caution": "Some of these results are doubtful; see the notes after them.", "structure": {"cell": {"a": 7.27, "b": 7.958, "c": 12.837}, "sites": [["Rb", "4e", 0.2671, 0, 0], ["Li", "4g", 0, 0.3421, 0], ["Li", "8l", 0, 0.3547, 0.2688], ["Li", "16o", 0.2273, 0.344, 0.1345], ["Pb", "2c", 0.5, 0.5, 0], ["Pb", "4i", 0, 0, 0.228], ["O", "4f", 0.2048, 0.5, 0], ["O", "8l", 0, 0.187, 0.3728], ["O", "8l", 0, 0.2184, 0.1289], ["O", "8m", 0.2915, 0, 0.2497]], "relaxed_in": "r²SCAN", "starting_structure": "a calculated one from the Materials Project"}, "values": {"host_band_gap_eV": 3.42, "stable_charges": [1, 0], "further_charges_may_be_stable": true, "transition_levels": [{"charges": "+1/0", "above_valence_band_eV": null, "below_conduction_band_eV": null}]}, "ground_state": {"method": "r²SCAN", "program": "our DFT code", "energy_above_hull_meV_per_atom": 0, "magnetic_order": "none"}, "notes_on_the_results": {"notes": ["VASP then ran HSE06 on two of the defect's structures and on the perfect cell, with the atoms held. Those are the states that were stable in r²SCAN or might become so, and the hybrid hasn't tested any other charge. The valence-band top is the perfect cell's highest level, moved by r²SCAN's step from its k-point to the true top, and the gap of 3.4 eV is HSE06's by our DFT code. These values leave out spin–orbit coupling, which widens the ground state's gap by 0.02 eV.", "As the Fermi level rises through the gap, the defect's charge goes from +1 to 0. (+1/0) isn't settled: at a charge of 0, the study in r²SCAN, with self-interaction taken out, traps its electron, and the hybrid binds it less than that study does, and by under 0.6 eV if at all, on a structure from that study. It isn't known whether the defect can turn negative.", "Counting from the valence-band top, the study from r²SCAN's energies, in the same gap, has (+1/0) at 2.64 eV. That study's energy at a charge of 0 isn't plain r²SCAN's, whose self-interaction tends to spread a carrier. The trapped electron's energy is taken from its orbital, as calculated in the same structure without that carrier. Not all of that study's levels are settled.", "At a charge of +1, it has 10 O at 2.84 to 3.49 Å, 10 Li at 3.27 to 3.71 Å, 2 Pb at 3.45 Å and 1 Rb at 3.57 Å, where Rb had 10 O at 3.09 to 3.43 Å, 10 Li at 3.25 to 3.61 Å, 1 Rb at 3.39 Å and 2 Pb at 3.51 Å.", "With self-interaction taken out, the study in r²SCAN traps an electron 0.79 eV from the conduction-band bottom, at a charge of 0. Methods can differ by half an eV or more on such a carrier, even on one structure.", "At a charge of −1 the extra electrons spread widely from each of the search's usual starting structures that settled in PBEsol, whose conduction band lies too low. So four distorted starting structures were relaxed again at a k-point where that band lies 0.26 eV higher. None gave a settled structure with those electrons localised in the gap. A DX centre isn't ruled out.", "These further numbers aren't settled. A state at a charge of 0 isn't counted, since a carrier is bound less than in r²SCAN with its self-interaction taken out. If it is counted, then by HSE06's own states, at +1 and 0, (+1/0) lies 0.01 eV below the conduction-band bottom.", "No starting structure put a second electron into the first one's distortion, so a state with two may lie lower than any here, which would deepen its level or add one."], "on_the_method": {"known_error": "Twenty donors' levels were 0.13 eV from measured ones on average, but the eight deeper than 0.1 eV were 0.3 off and the worst 1.2."}}, "run_times": {"this_property": ["Our DFT code, r²SCAN single point (33 atoms, 32 k-points): 19 s on 4 vCPUs (AMD EPYC).", "Our DFT code, HSE06 single point with band energies (33 atoms, 32 k-points, bands at 2 k-points): 2.3 min on 16 vCPUs (AMD EPYC).", "Our DFT code, r²SCAN single point with band energies (33 atoms, 4×4×4 k-mesh, bands at 4 k-points): 7 s on 16 vCPUs (AMD EPYC).", "Our DFT code, r²SCAN DFPT Γ-point phonons, permittivity and Born charges with their ground state (33 atoms, 48 k-points, further k-points of its own for the field's response): 89 s on 16 vCPUs (AMD EPYC).", "pydefect, finite-size charge corrections, 14 runs: 2 to 7 s each on 4 vCPUs, summing to 47 s.", "Its runs, timed or not, include those on the perfect crystal, and the semilocal search for the defect's structures."]}}